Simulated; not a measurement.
{"series": "Ti through openings in monolayer 1T-ZrS₂", "what_changes": "the opening", "about": "These values are gathered from the members' own records, and the series may have further members that aren't given here. A pair of members is compared in the methods that have both. The methods disagree on it if two put it in opposite orders, each by more than any stated margin, and it's otherwise too close to tell if one is within that margin. Signs are counted likewise. A percentage is null where the mean size is within the margin. Agreement between methods doesn't show that they're right.", "quantities": [{"quantity": "the barrier for one neutral atom to pass through, from where it lands on the upper face (0 where it falls into the opening; a low one can hide a deep trap, as it leaves out the energy to get away), in eV", "methods_and_checks": ["Plane-wave PAW DFT in our DFT code, on a neutral, free-standing sheet. r²SCAN+rVV10 (in TaS₂ and NbS₂, rev-vdW-DF2) relaxed the minima and paths, which the learned potential PET-MAD-S 1.6 proposed, and the other functionals are single points at its structures. The barriers are unchecked, as we found no measured one for a metal's passage through a known opening. Against related measurements, mostly on supported sheets or bulk crystals, r²SCAN+rVV10 missed two of our marks. Taking a top under the free atom's energy plus 0.3 eV as passable, it gave 4 of 5 reported outcomes (3 of them inferred with DFT's help), but not the only one that was blocked, Au at bilayer silica. For K on graphene it gave a binding 46% (0.46 eV) stronger, and a height just over 7% lower, than those on graphite, against marks of 25% and 7%. It met our marks on 6 bond lengths in graphene's holes (1.2% off on average; 4 are EXAFS fits of N-doped carbon powders) and on adatoms' sites and magnetism (5 of 6 right, but not Co's site). The search can miss a lower path or minimum. A second one, with other random starts and twice the effort, moved 5 of 58 random cases' barriers by over 0.1 eV: one down by 0.4 eV (53%), and four up by 8 to 14%. Another learned potential led DFT to a barrier over 0.1 eV lower in 2 of 27 (by 4 to 5%), and to such a deeper minimum in 1 of 28 (by 7% of its binding). Cells about twice as large moved 10 barriers by 0.05 eV on average (1.5% of their mean, but 45% of the smallest), and their binding energies by up to 7%, though the cases that depend most on the k-mesh weren't among them. In 4 cases VASP, on the same structures, differed by up to 0.02 eV in the barrier (at most 8%) and up to 0.13 eV in the binding energy (29% of that one)."], "members": [{"member": "no defect", "note": "In r²SCAN+rVV10 the cell's moment is 2 μB at the upper landing and 0 at the top, so the barrier assumes that the spin changes freely on the way. The finer k-mesh moved r²SCAN+rVV10's binding energy from 4.95 to 4.59 eV, so it probably depends on the cell's size too. On that mesh the guest leaves a band partly filled, which at this coverage costs an energy that a lone atom wouldn't pay.", "r²SCAN+rVV10": 2.89, "HSE06+rVV10": 2.87, "rev-vdW-DF2": 2.46, "RPBE": 2.48}, {"member": "one S vacancy in the upper face", "note": "A trap lies on the path, out of which the atom has to climb about 1.9 eV in r²SCAN+rVV10, more than the barrier from above. On the way from below the atom meets a trap, out of which it has to climb about 2.1 eV in r²SCAN+rVV10, more than the barrier from that side. The finer k-mesh moved r²SCAN+rVV10's barrier from 1.01 to 1.22 eV, so it probably depends on the cell's size too. On that mesh the guest leaves a band partly filled, which at this coverage costs an energy that a lone atom wouldn't pay.", "r²SCAN+rVV10": 1.22, "HSE06+rVV10": 1.21, "rev-vdW-DF2": 0.76, "RPBE": 0.76}]}, {"quantity": "the atom's binding energy in the deepest minimum that was found at the opening with the sheet's atoms in their places, from the free atom (positive where it binds), in eV", "methods_and_checks": ["Plane-wave PAW DFT in our DFT code, on a neutral, free-standing sheet. r²SCAN+rVV10 (in TaS₂ and NbS₂, rev-vdW-DF2) relaxed the minima and paths, which the learned potential PET-MAD-S 1.6 proposed, and the other functionals are single points at its structures. The barriers are unchecked, as we found no measured one for a metal's passage through a known opening. Against related measurements, mostly on supported sheets or bulk crystals, r²SCAN+rVV10 missed two of our marks. Taking a top under the free atom's energy plus 0.3 eV as passable, it gave 4 of 5 reported outcomes (3 of them inferred with DFT's help), but not the only one that was blocked, Au at bilayer silica. For K on graphene it gave a binding 46% (0.46 eV) stronger, and a height just over 7% lower, than those on graphite, against marks of 25% and 7%. It met our marks on 6 bond lengths in graphene's holes (1.2% off on average; 4 are EXAFS fits of N-doped carbon powders) and on adatoms' sites and magnetism (5 of 6 right, but not Co's site). The search can miss a lower path or minimum. A second one, with other random starts and twice the effort, moved 5 of 58 random cases' barriers by over 0.1 eV: one down by 0.4 eV (53%), and four up by 8 to 14%. Another learned potential led DFT to a barrier over 0.1 eV lower in 2 of 27 (by 4 to 5%), and to such a deeper minimum in 1 of 28 (by 7% of its binding). Cells about twice as large moved 10 barriers by 0.05 eV on average (1.5% of their mean, but 45% of the smallest), and their binding energies by up to 7%, though the cases that depend most on the k-mesh weren't among them. In 4 cases VASP, on the same structures, differed by up to 0.02 eV in the barrier (at most 8%) and up to 0.13 eV in the binding energy (29% of that one)."], "members": [{"member": "no defect", "note": "The finer k-mesh moved r²SCAN+rVV10's binding energy from 4.95 to 4.59 eV, so it probably depends on the cell's size too. On that mesh the guest leaves a band partly filled, which at this coverage costs an energy that a lone atom wouldn't pay.", "r²SCAN+rVV10": 4.59, "HSE06+rVV10": 4.24, "rev-vdW-DF2": 5.17, "RPBE": 4.59}, {"member": "one S vacancy in the upper face", "note": "In r²SCAN+rVV10 a minimum with an atom of the sheet out of its place lies 0.25 eV deeper. In r²SCAN+rVV10 a minimum away from the opening lies 0.25 eV deeper. The finer k-mesh moved r²SCAN+rVV10's barrier from 1.01 to 1.22 eV, so it probably depends on the cell's size too. On that mesh the guest leaves a band partly filled, which at this coverage costs an energy that a lone atom wouldn't pay.", "r²SCAN+rVV10": 4.77, "HSE06+rVV10": 4.55, "rev-vdW-DF2": 5.27, "RPBE": 4.63}]}]}